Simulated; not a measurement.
{"formula": "Sc5ZrSn3", "space_group": "P6_3/mcm", "property": "a calculation that gave no result", "of": {"calculation": "magnetocrystalline anisotropy", "settings": {"functional": "r2SCAN", "self-consistent": false}}, "method": {"name": "magnetocrystalline anisotropy, for the crystal as relaxed in r²SCAN", "program": "dft"}, "notes": ["The remaining notes are on the crystal's structure and ground state.", "r²SCAN can give a metal moments that are too large, or that the real one lacks, and can choose the wrong order."], "structure": {"cell": {"a": 8.721, "c": 6.127}, "sites": [["Sc", "4d", "1/3", "2/3", 0], ["Sc", "6g", 0.3323, 0, 0.25], ["Zr", "2b", 0, 0, 0], ["Sn", "6g", 0.6669, 0, 0.25]], "relaxed_in": "r²SCAN", "starting_structure": "a calculated one from the Alexandria database"}, "ground_state": {"method": "r²SCAN", "program": "dft", "energy_above_hull_meV_per_atom": 48, "magnetic_order": "ferromagnetic"}, "notes_on_the_results": {"notes": ["The anisotropy is not settled, since the spins' response to spin–orbit coupling could not be solved."]}, "run_times": {"this_calculation": ["r²SCAN single point with force-theorem magnetic anisotropy, stopped by an error (18 atoms, 150 k-points, spin-polarised): 2.7 min on 16 vCPUs (Intel Xeon)."]}}